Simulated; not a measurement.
{"formula": "V7Sb3O24", "space_group": "P1", "property": "relaxed structure and formation energy", "method": {"name": "r²SCAN+U (U = 1 eV on V)", "program": "dft", "known_error": "On oxides and halides with a U in our tests, it missed measured formation enthalpies by 0.03 eV per atom and volumes by 1% on average. Its competing phases and elements may have used one too. Put on one zero, their energies agreed within 0.13 meV per atom in nine of ten, but about one magnetic run in fifty ended in another state."}, "notes": ["A learned potential took the relaxation's first steps, and DFT finished it. No distortion of lower symmetry was looked for, except any that an order of spins or orbitals brings, so the crystal may be unstable against one.", "The values with spin–orbit coupling rest on a further run, with no atom moved and the spins started along c. All the others leave it out.", "The hull is built from a list of measured and predicted phases of these elements, in the same method. Most of those were relaxed by a learned potential and then loosely by DFT, which in a few left the potential's cell as it was.", "The energies of the metals with a U, and of O₂, F₂ and Cl₂, each have a shift that is fitted to measured formation enthalpies.", "A label such as V1 counts that element's sites, in the structure's order.", "The formation energy is relative to V's fitted energy, rhombohedral Sb and O₂'s fitted energy.", "Our list of phases has no other structure of this formula, so none was compared.", "In our tests on oxides, the gap in r²SCAN with a U missed measured ones by 0.5 eV on average, and was about as often too wide as too narrow.", "r²SCAN+U can choose the wrong magnetic order, or give one to a crystal that really has none.", "With a U, an order of the d orbitals can distort a crystal far more than it really does."], "caution": "Some of these results are doubtful; see the notes after them.", "values": {"formation_energy_eV_per_atom": -2.124, "energy_above_hull_meV_per_atom": 0, "band_gap_eV": 1.17, "gap_is_direct": false, "least_direct_gap_eV": 1.18, "density_g_per_cm3": 3.44, "volume_Å3_per_atom": 15.7, "magnetic_order": "ferromagnetic", "kind_of_order_is_decided_in_this_method": false, "net_moment_μB_per_formula_unit": 2.0, "formation_energy_with_spin_orbit_eV_per_atom": -2.12, "band_gap_with_spin_orbit_eV": 1.17, "dimensions_of_bonding": 3, "is_polar": true, "nearest_neighbours_Å": {"V–O": 1.64, "Sb–O": 1.95}, "neighbours": {"V1, V2, V3, V4, V5 and V6": "4 O at 1.64 to 1.74 Å [VO₄ tetrahedron, angles 106 to 113°]", "V7": "6 O at 1.94 to 2.00 Å [VO₆ octahedron, angles 88 to 94°]", "Sb1, Sb2 and Sb3": "6 O at 1.95 to 1.98 Å [SbO₆ octahedron, angles 87 to 95°]", "O1, O3, O17, O18, O20 and O23": "2 V (1 at 1.64 to 1.66 and 1 at 1.94 to 2.00 Å) (146 to 160° apart)", "O2, O4, O5, O6, O7, O8, O9, O10, O11, O12, O13, O14, O15, O16, O19, O21, O22 and O24": "1 V at 1.71 to 1.74 Å and 1 Sb at 1.95 to 1.98 Å (V–O–Sb 140 to 158°)"}, "shortest_distances_of_other_pairs_Å": {"V–V": 3.46, "V–Sb": 3.49}, "lowest_mixture_of_other_formulas": [{"formula": "VSbO5", "space_group": "C2/c", "share_of_atoms": 0.412, "formation_energy_eV_per_atom": -1.942, "structure_is_from": "Alexandria"}, {"formula": "V2O5", "space_group": "P4/n", "share_of_atoms": 0.412, "formation_energy_eV_per_atom": -2.296, "structure_is_from": "our own calculations"}, {"formula": "VSbO4", "space_group": "I4_1md", "share_of_atoms": 0.176, "formation_energy_eV_per_atom": -2.094, "structure_is_from": "the Materials Project"}], "energy_above_that_mixture_meV_per_atom": -9}, "structure": {"cell": {"a": 8.894, "b": 8.896, "c": 9.32, "alpha": 61.58, "beta": 90, "gamma": 60.03}, "sites": [["V", "1a", 0, 0, 0], ["V", "1a", 0.0648, 0.4327, 0.4952], ["V", "1a", 0.2759, 0.4327, 0.0006], ["V", "1a", 0.5012, 0.7108, 0.4987], ["V", "1a", 0.5666, 0.7093, 0.0001], ["V", "1a", 0.7797, 0.9967, 0.4966], ["V", "1a", 0.8892, 0.4972, 0.823], ["Sb", "1a", 0.1735, 0.9327, 0.6699], ["Sb", "1a", 0.3852, 0.5041, 0.3125], ["Sb", "1a", 0.6765, 0.9245, 0.1826], ["O", "1a", 0.0234, 0.4229, 0.6701], ["O", "1a", 0.0377, 0.0123, 0.8153], ["O", "1a", 0.1171, 0.3966, 0.9686], ["O", "1a", 0.1344, 0.202, 0.5176], ["O", "1a", 0.2035, 0.8094, 0.1673], ["O", "1a", 0.2305, 0.6518, 0.8162], ["O", "1a", 0.2317, 0.4831, 0.4609], ["O", "1a", 0.2566, 0.4726, 0.1667], ["O", "1a", 0.2922, 0.8471, 0.521], ["O", "1a", 0.3975, 0.8481, 0.8112], ["O", "1a", 0.4908, 0.2252, 0.0446], ["O", "1a", 0.5147, 0.537, 0.4542], ["O", "1a", 0.5254, 0.8918, 0.3347], ["O", "1a", 0.5397, 0.5273, 0.1625], ["O", "1a", 0.5545, 0.8831, 0.0446], ["O", "1a", 0.5628, 0.201, 0.4546], ["O", "1a", 0.6659, 0.5812, 0.6777], ["O", "1a", 0.763, 0.5806, 0.9742], ["O", "1a", 0.7952, 0.9648, 0.3269], ["O", "1a", 0.8259, 0.7811, 0.6721], ["O", "1a", 0.8317, 0.9541, 0.0368], ["O", "1a", 0.8646, 0.6237, 0.3246], ["O", "1a", 0.9338, 0.2245, 0.9723], ["O", "1a", 0.9401, 0.0419, 0.5242]], "relaxed_in": "r²SCAN+U (U = 1 eV on V)", "before_relaxation": {"source": "a guess, made by putting other elements into another crystal's structure, and relaxing or resizing it with learned potentials", "space_group": "R3", "cell": {"a": 8.996, "c": 23.74}, "sites": [["V", "3a", 0, 0, 0], ["V", "9b", 0.001, 0.2816, 0.1061], ["V", "9b", 0.0049, 0.7184, 0.6056], ["Sb", "3a", 0, 0, 0.2104], ["Sb", "3a", 0, 0, 0.5019], ["Sb", "3a", 0, 0, 0.7124], ["O", "9b", 0.0108, 0.1798, 0.7612], ["O", "9b", 0.0279, 0.1878, 0.0494], ["O", "9b", 0.0491, 0.8513, 0.2577], ["O", "9b", 0.0667, 0.8627, 0.55], ["O", "9b", 0.1663, 0.6819, 0.6197], ["O", "9b", 0.1715, 0.6967, 0.3314], ["O", "9b", 0.1913, 0.4652, 0.8295], ["O", "9b", 0.1936, 0.4678, 0.1205]]}}, "notes_on_the_results": {"notes": ["Another state ties with parallel spins, which are shown by convention.", "The crystal's structure is within 0.1 Å of space group R3.", "The crystal's relaxation began in space group R3 with 34 atoms in the primitive cell, and didn't keep that symmetry.", "Through its 4 to 6 O, each V shares corners with 1 to 6 V (V–O–V 146 to 160°) and 0 to 3 Sb. Through its 6 O, each Sb shares corners with 6 V.", "The V₂O₅ in the mixture lies 11 meV per atom below a measured form, which is in space group Pmmn (COD 2020756).", "The relaxed crystal is itself among the listed phases, one built by analogy with a form of VSb₃P₆O₂₄.", "The magnetic order is undecided, since the lowest states are too close to rank with confidence. The spins lie 8.9 Å or more apart and hardly couple, so they would be paramagnetic at all but the lowest temperatures.", "The gap depends on the order: in r²SCAN+U and on the same k-points, another state, with opposed spins and no net moment, has a gap that is 0.06 eV wider.", "Occupations of the d shells' natural orbitals, out of 1 for each spin, with U = 1 eV on V: V7, majority 0.92, 0.91, 0.26, 0.23, 0.14 and minority 0.22, 0.21, 0.11, 0.08 × 2; V4, majority 0.36, 0.34, 0.33, 0.31, 0.29 and minority 0.35, 0.33, 0.32, 0.29, 0.28; V6, majority 0.37, 0.33 × 2, 0.31, 0.29 and minority 0.35, 0.33, 0.32, 0.29, 0.28; V2, majority 0.36, 0.35, 0.33, 0.31, 0.30 and minority 0.35, 0.33, 0.32, 0.29, 0.28. Other sites are left out.", "The electrons with a U may settle in several states, and this is the lowest that a search found in this cell. The orbitals with a U have less symmetry than the starting structure, and the atoms were free to follow.", "The band gap is indirect, from the zone-boundary point k = (0, 0, 0.5) to the zone-boundary point k = (0.5, 0.5, 0). Both edges of the gap belong to the majority spin. The least direct gap within one spin lies at the zone-boundary point k = (0.5, 0.5, 0.5). Here k is in the reciprocal axes of the conventional cell."]}, "run_times": {"relaxation_and_ground_state": ["The learned potential PET-OMat, first guess at the structure, which DFT may not use (34 atoms): 10 s on 4 vCPUs (Intel Xeon).", "r²SCAN+U single point (34 atoms, 16 k-points, spin-polarised): 84 s on 4 vCPUs (AMD EPYC).", "r²SCAN+U search for the lowest filling of the orbitals (34 atoms, 9 k-points, spin-polarised, light settings): 11 min on 4 vCPUs (AMD EPYC).", "r²SCAN+U search for the lowest filling of the orbitals, 2 runs (34 atoms, 8 k-points, spin-polarised, light settings): 37 s to 7.2 min each on 16 vCPUs (AMD EPYC).", "r²SCAN+U single point, 3 runs (34 atoms, 16 k-points, spin-polarised): 1.8 to 2.0 min each on 4 vCPUs (AMD EPYC), summing to 5.6 min.", "r²SCAN+U single point, 17 runs: from 22 s (34 atoms, 3×3×3 k-mesh, light settings) to 3.6 min (68 atoms, 40 k-points, spin-polarised) on 16 vCPUs (AMD EPYC), summing to 19 min.", "r²SCAN+U relaxation, 8 runs (34 atoms): from 77 s (100 k-points, 2 steps) to 5.0 min (3×3×3 k-mesh, spin-polarised, 7 steps) on 16 vCPUs (AMD EPYC), summing to 24 min.", "r²SCAN+U single point with band energies, 4 runs (34 atoms, spin-polarised): from 55 s (3×3×3 k-mesh, bands at 20 k-points) to 3.6 min (80 k-points, bands at 120 k-points) on 16 vCPUs (AMD EPYC), summing to 8.7 min.", "r²SCAN+U+SOC single point with band energies (34 atoms, 3×3×3 k-mesh, bands at 20 k-points): 18 min on 16 vCPUs (AMD EPYC).", "Together these used 22 vCPU-hours."]}}